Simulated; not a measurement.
{"formula": "CdO", "space_group": "Fm-3m", "property": "the optical frequencies, with the atoms that move in each", "method": {"name": "lattice dynamics at Γ, starting from the crystal as relaxed in r²SCAN0", "program": "our DFT code", "run_in": "r²SCAN0", "as_run": ["Our DFT code calculated the vibrations at Γ by perturbation theory in r²SCAN0, for the relaxed crystal."], "in_general": "The harmonic frequencies at the zone centre of the primitive cell are calculated in the ground state's own method and magnetic order, for a metal or an insulator. They leave out the longitudinal shift, anharmonicity and the rest of the zone, so they can't show that a crystal is stable. Against 15 or more crystals' measurements, r²SCAN's and HSE06's highest frequency was typically 2 or 3% off, more if soft. Our DFT code gives the force constants, or VASP the forces on displaced atoms, from which our own scripts take them. The scripts impose the crystal's symmetry and the acoustic sum rule, and find the modes."}, "notes": ["Our DFT code calculated the vibrations at Γ by perturbation theory in r²SCAN0, for the relaxed crystal."], "structure": {"cell": {"a": 4.674}, "sites": [["Cd", "4a", 0, 0, 0], ["O", "4b", 0.5, 0.5, 0.5]], "relaxed_in": "r²SCAN0", "starting_structure": "a measured one from the Crystallography Open Database"}, "values": {"lowest_optical_vibration_at_Γ_in_cm⁻¹": 272, "highest_vibration_at_Γ_without_the_longitudinal_shift_in_cm⁻¹": 272}, "notes_on_the_results": {"notes": ["Optical vibrations at Γ in cm⁻¹: 272 (×3). Its kinetic energy is 88% O and 12% Cd. In a polar crystal these are the transverse frequencies.", "Each element's frequency in cm⁻¹, if one of its atoms moved in every primitive cell, all in step, with the other atoms held, as a root mean square over sites and directions: Cd 96 and O 255. That leaves out the forces between an atom and its own copies, the nearest 3.3 Å away, so an atom that moved alone could be far faster. The root mean square of all the frequencies at Γ, with the three acoustic ones as zero, is 192 cm⁻¹."]}, "run_times": {"this_calculation": ["Our DFT code, r²SCAN0 DFPT Γ-point phonons with their ground state (2 atoms, 8×8×8 k-mesh): 18 s on 16 vCPUs (Intel Xeon)."]}}